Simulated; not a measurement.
{"formula": "Rb2PdI6", "space_group": "Fm-3m", "property": "orbital make-up of the electronic states", "method": {"name": "r²SCAN+rVV10, with Löwdin's projections of the states", "program": "our DFT code", "known_error": "In our tests on 61 crystals, our DFT code and VASP agreed within 0.05 eV on a centre and 1 point on a share nine times in ten, but another choice of orbitals often changes a share by 10 to 60% of itself, and typically moves a centre by 0.1 eV, or by 0.3 for an early metal's d and 0.7 for a metal's p."}, "notes": ["Our DFT code projects the states on free atoms' orbitals, made orthogonal by Löwdin's method, and our own script averages over energy, so counts and shares are approximate.", "A shell's centre is the mean energy of the middle 80% of its filled states, over all its element's atoms, and its marks are the means around their 10% and 90% points. Its count includes its share of the bonds, so a formally empty shell has one too.", "Energies are from the Fermi level, and states are counted down to −12 eV, or −17 for Rb 4p and I 5p. A shell may have gaps between its marks, so its centre is a mean and needn't be a level. Weight in a distant band can pull a mark far out, and the centre too.", "Densities of states are of both spins, and are converged to about 5%, except beside narrow peaks and in dips. Those at the Fermi level are averaged over about 0.1 eV, so beside a steep edge they take in its tail.", "The empty d shell of Rb isn't projected on, though those of Ca, Sr and Ba are. So the other atoms' figures take in part of that weight, and can read up to about a fifth higher than they would beside one of those three.", "The rest of the states lies in shells that aren't named, such as most elements' outer s, or in no orbital, as between the atoms. Most metals' empty p shells aren't projected on, so their neighbours' counts and shares take in part of that weight.", "These states are calculated without spin–orbit coupling, which would split I 5p and Rb 4p."], "caution": "The crystal's structure or ground state is in some doubt; see the notes after the results.", "values": {"filled_shells": {"Rb 4p": {"electrons_per_atom": 6.0, "centre_eV": -10.31, "lower_mark_eV": -10.3, "upper_mark_eV": -10.3}, "Pd 4d": {"electrons_per_atom": 8.9, "centre_eV": -3.69, "lower_mark_eV": -4.4, "upper_mark_eV": -1.6}, "I 5p": {"electrons_per_atom": 5.3, "centre_eV": -1.75, "lower_mark_eV": -3.9, "upper_mark_eV": -0.5}}, "states_at_the_fermi_level_per_eV_per_atom": 0.16, "mean_states_per_eV_per_atom_in_ranges_from_the_fermi_level": {"−1.5 to 0 eV": 1.21, "−0.3 to 0 eV": 0.51, "0 to 0.3 eV": 0.087, "0 to 1.5 eV": 0.3}, "shares_at_the_fermi_level_percent": {"I 5p": 95, "Pd 4d": 4, "the rest": 1}, "states_at_the_fermi_level_per_eV_per_atom_of_its_element": {"Pd 4d": 0.054, "I 5p": 0.23}}, "structure": {"cell": {"a": 11.13}, "sites": [["Rb", "8c", 0.25, 0.25, 0.25], ["Pd", "4a", 0, 0, 0], ["I", "24e", 0.2423, 0, 0]], "relaxed_in": "r²SCAN+rVV10", "starting_structure": "a measured one from the Crystallography Open Database"}, "ground_state": {"method": "r²SCAN+rVV10", "program": "our DFT code", "energy_above_hull_meV_per_atom": 0, "magnetic_order": "none"}, "notes_on_the_results": {"notes": ["Within 1.5 eV of the Fermi level the density of states, per eV and atom and averaged over about 0.1 eV, is highest (1.79) at −0.65 eV. It stays above half of that from −2.03 to −0.33 eV, which reaches beyond those 1.5 eV. Within 1.5 eV of the Fermi level it is lowest (0.001) at the upper end of that range.", "The remaining notes are on the crystal's structure and ground state.", "The ground state's bands, in r²SCAN+rVV10, touch or overlap only slightly, and that functional can close a real gap.", "Spin–orbit coupling takes the ground state's density of states at the Fermi level from 0.16 to 0.08 per eV per atom."]}, "run_times": {"this_property": ["Our DFT code, r²SCAN+rVV10 single point with density of states (9 atoms, 6×6×6 k-mesh, 10×10×10 k-mesh for the density of states): 14 s on 16 vCPUs (AMD EPYC)."]}}